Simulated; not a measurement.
{"formula": "Y5NiPb3", "space_group": "P6_3/mcm", "property": "Raman spectrum", "method": {"name": "harmonic modes at Γ, from force constants by perturbation theory in r²SCAN", "program": "The DFT code, with our own scripts for the modes and their symmetries", "known_error": "In our tests on 8 metals, half of 23 measured Raman lines were met within 2.1%, but three were 13 to 15% off; none of those crystals had an imaginary mode at Γ."}, "notes": ["The lines' areas aren't calculated.", "The k-points can move a metal's low modes far: in our tests a denser mesh raised one by half in one metal, and made a large imaginary one real in another.", "The vibrations are calculated without spin–orbit coupling, which can shift them with such heavy atoms."], "caution": "Some of these results are doubtful; see the notes after them.", "values": {"lines_allowed_by_symmetry": 10, "strongest_line_cm-1": null, "strongest_line_percent_of_area": null, "strongest_line_efficiency_1e-9_per_cm_per_sr": null, "total_efficiency_1e-9_per_cm_per_sr": null, "lines": [{"frequency_cm-1": 33, "symmetry": "E1g", "kinetic_energy_and_motion": "Pb 68%, Y 32%"}, {"frequency_cm-1": 63, "symmetry": "E2g", "kinetic_energy_and_motion": "Pb 77%, Y 23%"}, {"frequency_cm-1": 79, "symmetry": "A1g", "kinetic_energy_and_motion": "Pb 95%"}, {"frequency_cm-1": 81, "symmetry": "E1g", "kinetic_energy_and_motion": "Y 95%"}, {"frequency_cm-1": 84, "symmetry": "E2g", "kinetic_energy_and_motion": "Pb 73%, Y 27%"}, {"frequency_cm-1": 109, "symmetry": "E2g", "kinetic_energy_and_motion": "Y 72%, Pb 28%"}, {"frequency_cm-1": 118, "symmetry": "E1g", "kinetic_energy_and_motion": "Y 73%, Pb 27%"}, {"frequency_cm-1": 138, "symmetry": "E2g", "kinetic_energy_and_motion": "Y 84%, Pb 16%"}, {"frequency_cm-1": 154, "symmetry": "E2g", "kinetic_energy_and_motion": "Y 93%"}, {"frequency_cm-1": 163, "symmetry": "A1g", "kinetic_energy_and_motion": "Y 95%"}], "optical_modes_by_where_symmetry_allows_them": {"Raman": "2A1g + 3E1g + 5E2g", "infrared": "3A2u + 5E1u", "neither Raman nor infrared": "3A2g + B1g + 4B1u + 2B2g + 2B2u + 4E2u"}}, "structure": {"cell": {"a": 9.118, "c": 6.756}, "sites": [["Y", "4d", "1/3", "2/3", 0], ["Y", "6g", 0.2377, 0, 0.25], ["Ni", "2b", 0, 0, 0], ["Pb", "6g", 0.6002, 0, 0.25]], "relaxed_in": "r²SCAN", "starting_structure": "a calculated one from the Materials Cloud three-dimensional crystals database, as copied in the data set Massive Atomic Diversity"}, "ground_state": {"method": "r²SCAN", "program": "dft", "energy_above_hull_meV_per_atom": 20, "magnetic_order": "none"}, "notes_on_the_results": {"notes": ["In r²SCAN the crystal has no gap, so any laser would be in resonance.", "An imaginary frequency means that in r²SCAN the crystal would distort along that vibration. Moving the atoms along the vibration at 25i cm⁻¹ would lower the space group to P-62m.", "An imaginary mode, B1u at 25i cm⁻¹, isn't Raman-active, and so isn't among the lines.", "Its harmonic spectrum, by frozen waves, has a mode of 32i cm⁻¹ at M, so the crystal may distort at 0 K, and all of this is for the undistorted structure."]}, "run_times": {"this_property": ["r²SCAN DFPT Γ-point phonons with their ground state (18 atoms, 288 k-points): 1.7 h on 16 vCPUs (Intel Xeon)."]}}